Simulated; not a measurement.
{"formula": "Nb10Si6C", "space_group": "P-31m", "property": "optical response and colour of a metal", "method": {"name": "r²SCAN", "program": "dft", "known_error": "In our tests on 21 metals, its reflectance near 633 nm missed the measured one by 4 percentage points in the median, but by 19 to 28 in copper, TiN and AuAl₂, and in an earlier test by 38 in VN."}, "notes": ["The spectrum is that of independent particles, without local fields or spin–orbit coupling. The free electrons' damping isn't calculated, but taken as 0.1 eV. The transitions between bands are smeared by 0.1 eV, and their lifetimes, which would smooth peaks and dips, are left out.", "A reflectance is a flat surface's at normal incidence, and the colour is that of its mirror reflection in daylight. They and ε are means over polarisations. The film is free-standing and has that mean ε, and the sunlight is AM1.5G. The sphere is far smaller than the wavelength, and a value for a range is a mean over photon energy.", "The lowest plasmon is taken as the first energy at which ε₁ rises through zero with an ε₂ under 2, or under 5 if that zero is sharp. The strongest peak of energy loss can lie far higher. Over 8 eV ε₁ often grazes zero, so the plasmon can be many eV wide, and another zero could have counted. Its energy hasn't been tested against measurement."], "values": {"unscreened_plasma_energy_of_free_electrons_eV": 3.36, "polarisation_of_plasmon_and_onset": "none, as they are those of the mean ε", "lowest_plasmon_eV": 20.46, "interband_onset_eV": null, "reflectance_percent": {"450 nm": 50, "550 nm": 53, "633 nm": 58, "650 nm": 57}, "permittivity_at_633_nm": {"ε1": 0.55, "ε2": 26}, "interband_ε2": {"0.5 eV": 73, "0.75 eV": 55, "1 eV": 43, "1.25 eV": 33, "1.5 eV": 27, "2 eV": 25, "3 eV": 16, "5 eV": 13}, "colour_CIELAB": {"L*": 78, "a*": 3, "b*": 4, "C*": 5}, "sunlight_absorbed_by_an_opaque_piece_percent": 42, "daylight_through_a_10_nm_film_percent": 22, "width_of_hyperbolic_range_eV": 0.0, "absorption_of_a_small_sphere_in_water_um2_per_um3": {"400 to 700 nm": 13, "700 to 1350 nm": 4.5}, "mean_interband_ε2_from_800_to_2500_nm": 45}, "structure": {"cell": {"a": 7.566, "c": 5.248}, "sites": [["Nb", "2c", "1/3", "2/3", 0], ["Nb", "2d", "1/3", "2/3", 0.5], ["Nb", "6k", 0.2415, 0, 0.2441], ["Si", "6k", 0.3998, 0, 0.7412], ["C", "1a", 0, 0, 0]], "relaxed_in": "r²SCAN", "starting_structure": "a guess, made by putting other elements into another crystal's structure, and relaxing or resizing it with learned potentials"}, "ground_state": {"method": "r²SCAN", "program": "dft", "energy_above_hull_meV_per_atom": 0, "magnetic_order": "none"}, "notes_on_the_results": {"notes": ["The free electrons' plasma energy is 3.36 eV (3.3 across c and 3.4 along c). The mean ε₁ first rises through zero at 1.38 eV, but with an ε₂ of 28 that is too damped to count as a plasmon. The lowest zero that is sharp, or has little loss, is the plasmon at 20.46 eV.", "The mean ε₂ of the transitions between bands is already over 1 at 0.3 eV, the lowest energy that is looked at, so no onset is given. A clear window, in which it stays under 1 just above the plasmon, is looked for only where the plasmon lies under 5 eV.", "The absorption of a small sphere of it in water has no strong, clear peak between 0.5 and 5 eV, but rises to 36 μm² per μm³ by 5 eV. The sphere's plasmon needs ε₁ near −3.5 and a small ε₂.", "From 5.11 eV to 5.91 eV, ε₁ is negative for one polarisation and positive for another, and that is the widest of several such stretches. But to count as hyperbolic it has to be larger in size than ε₂ in both, and no such range is 0.05 eV wide. Within that stretch it comes nearest at 5.23 eV, where ε is 1.2 + 12i across c and −1.4 + 14i along c."]}, "run_times": {"this_property": ["r²SCAN single point with independent-particle optics (17 atoms, 324 k-points, 129 empty bands): 21 min on 16 vCPUs (AMD EPYC)."]}}